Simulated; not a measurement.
{"formula": "HfTi3In2C2", "space_group": "P3m1", "property": "electric field gradients and quadrupole couplings", "method": {"name": "r²SCAN", "program": "dft", "known_error": "In our tests on 74 crystals, 83 quadrupole couplings of various elements lay typically 10% from the measured ones, and within 25% four times in five, though small ones can be far off."}, "notes": ["The gradients are for atoms at rest. Vzz is the tensor's principal value of largest size. A coupling is the size of eQVzz/h, for the isotope's tabulated quadrupole moment Q (Stone, IAEA, INDC(NDS)-0833, 2021). A site's number counts its element's sites in the structure's order.", "Spin–orbit coupling is left out, which can move the gradients at and beside Hf and In. In our tests it moved some heavy elements' by next to nothing, and Bi's in Bi₂Se₃ by over half."], "structure": {"cell": {"a": 3.183, "c": 14.304}, "sites": [["Hf", "1a", 0, 0, 0], ["Ti", "1a", 0, 0, 0.3452], ["Ti", "1b", "1/3", "2/3", 0.4985], ["Ti", "1b", "1/3", "2/3", 0.8356], ["In", "1a", 0, 0, 0.667], ["In", "1b", "1/3", "2/3", 0.1775], ["C", "1c", "2/3", "1/3", 0.4216], ["C", "1c", "2/3", "1/3", 0.9111]], "relaxed_in": "r²SCAN", "starting_structure": "a calculated one from the Open Quantum Materials Database"}, "values": {"sites": {"Hf": {"Vzz_1e21_V_per_m2": 15.0, "asymmetry": 0.0, "isotope": "177Hf", "quadrupole_coupling_size_MHz": 1225, "highest_NQR_line_MHz": 263}, "Ti1": {"Vzz_1e21_V_per_m2": 2.47, "asymmetry": 0.0, "isotope": "49Ti", "quadrupole_coupling_size_MHz": 14.8, "highest_NQR_line_MHz": 3.16}, "Ti2": {"Vzz_1e21_V_per_m2": 2.54, "asymmetry": 0.0, "isotope": "49Ti", "quadrupole_coupling_size_MHz": 15.2, "highest_NQR_line_MHz": 3.25}, "Ti3": {"Vzz_1e21_V_per_m2": 2.41, "asymmetry": 0.0, "isotope": "49Ti", "quadrupole_coupling_size_MHz": 14.4, "highest_NQR_line_MHz": 3.09}, "In1": {"Vzz_1e21_V_per_m2": -24.8, "asymmetry": 0.0, "Vzz_axis": "along c", "isotope": "115In", "quadrupole_coupling_size_MHz": 462, "highest_NQR_line_MHz": 77.0}, "In2": {"Vzz_1e21_V_per_m2": -24.2, "asymmetry": 0.0, "Vzz_axis": "along c", "isotope": "115In", "quadrupole_coupling_size_MHz": 451, "highest_NQR_line_MHz": 75.2}, "C1": {"Vzz_1e21_V_per_m2": 0.19, "asymmetry": 0.0}, "C2": {"Vzz_1e21_V_per_m2": 0.32, "asymmetry": 0.0}}}, "ground_state": {"method": "r²SCAN", "program": "dft", "energy_above_hull_meV_per_atom": 18, "magnetic_order": "none"}, "notes_on_the_results": {"notes": ["By Löwdin's projections, In1's p orbital along the axis of Vzz holds 1.09 electrons, and the two across it 0.65 each on average; In2's p orbital along the axis of Vzz holds 1.07 electrons, and the two across it 0.65 each on average. These counts move charge from anions to cations, so they compare only between sites with like neighbours, and to about 0.03 electron. In our tests such counts followed large changes of a gradient, but not always those of about 10%.", "At Hf, Ti1, Ti2, Ti3, C1 and C2, a coarser mesh of k-points may change the gradient by up to a quarter, or by 0.04 × 10²¹ V/m² where it is small."]}, "run_times": {"this_property": ["r²SCAN single point with electric field gradients, 2 runs (8 atoms): 15 s (1,800 k-points) and 33 s (3,528 k-points) on 16 vCPUs (AMD EPYC).", "r²SCAN single point (8 atoms, 882 k-points): 38 s on 4 vCPUs (AMD EPYC).", "Together these used 15 vCPU-minutes."]}}